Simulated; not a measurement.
{"formula": "Zr2AsN", "space_group": "P6_3/mmc", "property": "relaxed structure and formation energy", "method": {"name": "r²SCAN", "program": "dft", "known_error": "On compounds other than oxides and halides in our tests, it missed measured formation enthalpies by 0.06 eV per atom and volumes by 1.6% on average. Its competing phases and elements may have used any of our builds. Put on one zero, their energies agreed within 0.13 meV per atom in nine of ten, but about one magnetic run in fifty ended in another state."}, "notes": ["A learned potential took the relaxation's first steps, and DFT finished it. No distortion of lower symmetry was looked for, except any that an order of spins or orbitals brings, so the crystal may be unstable against one.", "The hull is built from a list of measured and predicted phases of these elements, in the same method. Most of those were relaxed by a learned potential and then loosely by DFT, which in a few left the potential's cell as it was.", "In our tests the cohesive energies of 22 transition metals missed by 0.4 eV per atom on average, and a compound carries its elements' errors in proportion.", "The states at the Fermi level are averaged over about 0.1 eV.", "The formation energy is relative to ω-Zr (lower in r²SCAN than its usual form), black As (not its usual form) and N₂ molecules.", "Our list of phases has no other structure of this formula, so none was compared."], "structure": {"cell": {"a": 3.454, "c": 12.274}, "sites": [["Zr", "4f", "1/3", "2/3", 0.5976], ["As", "2c", "1/3", "2/3", 0.25], ["N", "2a", 0, 0, 0]], "relaxed_in": "r²SCAN", "before_relaxation": {"source": "a calculated one from the Open Quantum Materials Database", "space_group": "P6_3/mmc", "cell": {"a": 3.448, "c": 12.411}, "sites": [["Zr", "4f", "1/3", "2/3", 0.5974], ["As", "2c", "1/3", "2/3", 0.25], ["N", "2a", 0, 0, 0]]}}, "values": {"formation_energy_eV_per_atom": -1.536, "energy_above_hull_meV_per_atom": 106, "cohesive_energy_eV_per_atom": 6.3, "band_gap_eV": 0.0, "states_at_fermi_level_per_eV_per_atom": 0.17, "unenhanced_sommerfeld_coefficient_mJ_per_K2_per_mol_of_atoms": 0.4, "density_g_per_cm3": 7.11, "volume_Å3_per_atom": 15.85, "magnetic_order": "none", "dimensions_of_bonding": 3, "is_polar": false, "nearest_neighbours_Å": {"Zr–N": 2.33, "Zr–As": 2.73}, "neighbours": {"Zr": "3 N at 2.33 Å, 3 As at 2.73 Å and 10 Zr (3 at 3.12, 6 at 3.45 and 1 at 3.74 Å) [ZrN₃As₃ octahedron, angles 78 to 96°]", "As": "6 Zr at 2.73 Å", "N": "6 Zr at 2.33 Å"}, "lowest_mixture_of_other_formulas": [{"formula": "ZrAs", "space_group": "P6_3/mmc", "share_of_atoms": 0.5, "formation_energy_eV_per_atom": -1.332, "structure_is_from": "the Materials Project"}, {"formula": "ZrN", "space_group": "P6_3/mmc", "share_of_atoms": 0.5, "formation_energy_eV_per_atom": -1.953, "structure_is_from": "our own calculations"}], "energy_above_that_mixture_meV_per_atom": 106}, "notes_on_the_results": {"notes": ["Through its 3 As and 3 N, Zr shares a face with 1 Zr, edges with 9 Zr, and corners with 9 Zr (Zr–N/As–Zr 137 to 180°).", "The ZrN in the mixture lies 16 meV per atom below a measured form, which is in space group Fm-3m (COD 1538058).", "No lower state came from starting with parallel spins.", "Its electrons could fill whole bands, but these overlap the next by at least 0.76 eV."]}, "run_times": {"relaxation_and_ground_state": ["The learned potential PET-MAD, first guess at the structure, which DFT may not use (8 atoms): 18 s on 4 vCPUs (AMD EPYC).", "r²SCAN single point, 5 runs (8 atoms): from 7 s (300 k-points, light settings) to 23 s (784 k-points) on 4 vCPUs (Intel Xeon), summing to 71 s.", "r²SCAN relaxation (8 atoms, 363 k-points, 6 steps): 22 s on 4 vCPUs (Intel Xeon).", "r²SCAN single point with band energies (8 atoms, 576 k-points, bands at 180 k-points): 26 s on 4 vCPUs (Intel Xeon).", "Together these used 9.1 vCPU-minutes."]}}